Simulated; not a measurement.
{"formula": "Ga4V2O9", "space_group": "P-3c1", "property": "relaxed structure and formation energy", "method": {"name": "r²SCAN+U (U = 1 eV on V)", "program": "dft", "known_error": "On oxides and halides with a U in our tests, it missed measured formation enthalpies by 0.03 eV per atom and volumes by 1% on average. Its competing phases and elements may have used any of our builds. Put on one zero, their energies agreed within 0.13 meV per atom in nine of ten, but about one magnetic run in fifty ended in another state."}, "notes": ["A learned potential took the relaxation's first steps, and DFT finished it. No distortion of lower symmetry was looked for, except any that an order of spins or orbitals brings, so the crystal may be unstable against one.", "The hull is built from a list of measured and predicted phases of these elements, in the same method. Most of those were relaxed by a learned potential and then loosely by DFT, which in a few left the potential's cell as it was.", "The energies of the metals with a U, and of O₂, F₂ and Cl₂, each have a shift that is fitted to measured formation enthalpies.", "A label such as Ga1 counts that element's sites, in the structure's order.", "The formation energy is relative to α-Ga, V's fitted energy and O₂'s fitted energy.", "Our list of phases has no other structure of this formula, so none was compared.", "Its gap is called direct or indirect in the zone of the magnetic cell, which is twice as large as the crystal's primitive cell and folds its bands.", "In our tests on oxides, the gap in r²SCAN with a U missed measured ones by 0.5 eV on average, and was about as often too wide as too narrow.", "r²SCAN+U can choose the wrong magnetic order, or give one to a crystal that really has none."], "caution": "Some of these results are doubtful; see the notes after them.", "values": {"formation_energy_eV_per_atom": -2.256, "energy_above_hull_meV_per_atom": 41, "band_gap_eV": 1.03, "gap_is_direct": true, "least_direct_gap_eV": 1.03, "density_g_per_cm3": 5.89, "volume_Å3_per_atom": 9.86, "magnetic_order": "antiferromagnetic", "kind_of_order_is_decided_in_this_method": true, "net_moment_μB_per_formula_unit": 0.0, "dimensions_of_bonding": 3, "is_polar": false, "nearest_neighbours_Å": {"Ga–O": 1.93, "V–O": 1.97}, "neighbours": {"Ga1": "6 O (3 at 1.93 and 3 at 2.07 Å) [GaO₆ octahedron, angles 79 to 103°]", "Ga2": "6 O (3 at 1.94 and 3 at 2.07 Å) [GaO₆ octahedron, angles 79 to 102°]", "V": "6 O (3 at 1.97 and 3 at 2.09 Å) [VO₆ octahedron, angles 79 to 102°]", "O1": "2 Ga at 1.94 Å and 2 V at 2.09 Å", "O2": "3 Ga (1 at 1.93 and 2 at 2.07 Å) and 1 V at 1.97 Å"}, "shortest_distances_of_other_pairs_Å": {"V–V": 2.82, "Ga–Ga": 2.83, "Ga–V": 2.95}, "lowest_mixture_of_other_formulas": [{"formula": "GaVO3", "space_group": "C2/c", "share_of_atoms": 0.667, "formation_energy_eV_per_atom": -2.356, "structure_is_from": "our own calculations"}, {"formula": "Ga2O3", "space_group": "C2/m", "share_of_atoms": 0.333, "formation_energy_eV_per_atom": -2.176, "structure_is_from": "the Materials Project"}], "energy_above_that_mixture_meV_per_atom": 41}, "structure": {"cell": {"a": 5.019, "c": 13.554}, "sites": [["Ga", "4d", "1/3", "2/3", 0.0218], ["Ga", "4d", "1/3", "2/3", 0.3132], ["V", "4c", 0, 0, 0.146], ["O", "6f", 0.3072, 0, 0.25], ["O", "12g", 0.0292, 0.3674, 0.9174]], "relaxed_in": "r²SCAN+U (U = 1 eV on V)", "before_relaxation": {"source": "a calculated one from the Alexandria database", "space_group": "P-3c1", "cell": {"a": 5.094, "c": 13.772}, "sites": [["Ga", "4d", "1/3", "2/3", 0.0219], ["Ga", "4d", "1/3", "2/3", 0.3133], ["V", "4c", 0, 0, 0.1461], ["O", "6f", 0.3067, 0, 0.25], ["O", "12g", 0.0296, 0.368, 0.9177]]}}, "notes_on_the_results": {"notes": ["Through its 6 O, Ga1 shares a face with 1 Ga, edges with 3 Ga, and corners with 3 Ga (Ga–O–Ga 133°) and 6 V. Through its 6 O, Ga2 shares a face with 1 Ga, edges with 3 V, and corners with 6 Ga (Ga–O–Ga 120 to 133°) and 3 V. Through its 6 O, V shares a face with 1 V, edges with 3 Ga, and corners with 9 Ga.", "Occupations of the d shells' natural orbitals, out of 1 for each spin, with U = 1 eV on V: V, majority 0.99 × 2, 0.24 × 2, 0.12 and minority 0.21 × 2, 0.10, 0.07 × 2.", "The electrons with a U may settle in several states, and this is the lowest that a search found in this cell."]}, "run_times": {"relaxation_and_ground_state": ["The learned potential PET-OMat, first guess at the structure, which DFT may not use (30 atoms): 11 s on 4 vCPUs (AMD EPYC).", "r²SCAN+U single point, 2 runs (30 atoms, 36 k-points, spin-polarised): 16 to 21 s each on 4 vCPUs (AMD EPYC).", "r²SCAN+U single point, 14 runs (spin-polarised): from 7 s (30 atoms, 72 k-points, light settings) to 46 s (60 atoms, 72 k-points) on 16 vCPUs, summing to 4.2 min.", "r²SCAN+U search for the lowest filling of the orbitals (30 atoms, 9 k-points, spin-polarised, light settings): 1.9 min on 4 vCPUs (AMD EPYC).", "r²SCAN+U search for the lowest filling of the orbitals (60 atoms, 6 k-points, spin-polarised, light settings): 20 s on 16 vCPUs (AMD EPYC).", "r²SCAN+U relaxation (30 atoms, 72 k-points, spin-polarised, 6 steps): 20 s on 16 vCPUs (AMD EPYC).", "r²SCAN+U single point (30 atoms, 72 k-points, light settings): 15 s on 4 vCPUs (AMD EPYC).", "r²SCAN+U single point with band energies, 2 runs (60 atoms, 72 k-points, spin-polarised): 63 s (bands at 14 k-points) and 1.8 min (bands at 59 k-points) on 16 vCPUs (AMD EPYC).", "Together these used 2.2 vCPU-hours."]}}